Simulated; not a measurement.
{"formula": "Sr3Cr2O8", "space_group": "C2", "property": "the electronic and static permittivities, Born charges and optical vibrations at Γ", "method": {"name": "the dielectric response, starting from the crystal as relaxed in r²SCAN0", "program": "our DFT code", "run_in": "r²SCAN+U, with HSE06's ε∞", "as_run": ["A magnet's response isn't set up here in r²SCAN0, and r²SCAN gave no gap of 0.3 eV or more, so the crystal was relaxed again in r²SCAN+U, with a U of 1 eV on Cr. Its cell is then 1.5% larger, and its gap on the k-mesh is 0.52 eV."], "in_general": "Perturbation theory gives the electronic permittivity and, except in most magnets, the Born charges. Where it can't take the ground state's functional, another stands in. Harmonic vibrations give the ions' part. Against measurements, r²SCAN's electronic permittivity was typically 5% off (HSE06's 2%), at worst 31% high or 66% low, and the top frequency 3%. Across 120 crystals, r²SCAN's static permittivity was typically 4% off below 20, and 21% above. Our DFT code gives the electrons' response and force constants. A repeat uses VASP. Our own scripts take slopes where runs give only forces or Berry phases, impose symmetry and sum rules, find the modes, and apply Gonze and Lee's formulas.", "caveats": ["Our DFT code calculated the vibrations at Γ and the Born charges in r²SCAN+U, from the forces and the Berry phases with atoms moved, for the relaxed crystal, in its magnetic order and averaged over that order's domains. Perturbation theory here doesn't take that functional with spin, so the electronic permittivity is HSE06's, on the same structure. In our tests HSE06's electronic permittivity was 5% below the measured one in MnO, and 7 to 25% below PBEsol+U's in four oxides."]}, "notes": ["Our DFT code calculated the vibrations at Γ and the Born charges in r²SCAN+U, from the forces and the Berry phases with atoms moved, for the relaxed crystal, in its magnetic order and averaged over that order's domains. Perturbation theory here doesn't take that functional with spin, so the electronic permittivity is HSE06's, on the same structure. In our tests HSE06's electronic permittivity was 5% below the measured one in MnO, and 7 to 25% below PBEsol+U's in four oxides."], "caution": "Some of these results are doubtful; see the notes after them.", "structure": {"cell": {"a": 9.58, "b": 5.54, "c": 7.393, "beta": 115.4}, "sites": [["Sr", "2a", 0, 0, 0], ["Sr", "4c", 0.2027, 0.9654, 0.6091], ["Cr", "4c", 0.0942, 0.4669, 0.7829], ["O", "4c", 0.0124, 0.7183, 0.2967], ["O", "4c", 0.0196, 0.2241, 0.3117], ["O", "4c", 0.174, 0.4268, 0.0289], ["O", "4c", 0.2304, 0.4716, 0.6962]], "relaxed_in": "r²SCAN0", "starting_structure": "a measured one from the Crystallography Open Database"}, "values": {"electronic_permittivity": "3.68 (in HSE06, on the structure from r²SCAN+U)", "static_permittivity": null, "refractive_index": "1.918 (in HSE06, on the structure from r²SCAN+U)", "birefringence": "0.014 (in HSE06, on the structure from r²SCAN+U)", "lowest_optical_vibration_at_Γ_in_cm⁻¹": "-23 (in r²SCAN+U)", "highest_vibration_at_Γ_without_the_longitudinal_shift_in_cm⁻¹": "873 (in r²SCAN+U)", "highest_vibration_at_Γ_with_the_longitudinal_shift_in_cm⁻¹": 964}, "notes_on_the_results": {"notes": ["A magnet's response isn't set up here in r²SCAN0, and r²SCAN gave no gap of 0.3 eV or more, so the crystal was relaxed again in r²SCAN+U, with a U of 1 eV on Cr. Its cell is then 1.5% larger, and its gap on the k-mesh is 0.52 eV.", "Electronic permittivity ε∞, with the ions held: 3.66 along b, and from 3.66 to 3.72 in the plane of a and c, with a mean of 3.68. Well below the gap and above the vibrations, the mean gives a refractive index of 1.918, and the birefringence is 0.014.", "Born charges in e, as means over directions, with their range over an element's sites: Sr +2.64 to +2.86, Cr +3.57, O −2.02 to −1.86.", "The static permittivity is too unsure to count as a result. A polar vibration, at 23i cm⁻¹, is too near zero to tell whether the crystal would distort, since for such a vibration a real frequency under 32 cm⁻¹ can't be told from an imaginary one. From the electrons and the real vibrations alone, the static permittivity would be 21.0 along b, and from 10.3 to 45.0 in the plane of a and c, with a mean of 25.4.", "Optical vibrations at Γ, without the longitudinal shift, run from 23i to 873 cm⁻¹, and number 36. The lowest one's kinetic energy is 99% O, and the highest one's 71% O and 29% Cr. With the field that a long polar wave brings, the highest frequency in any direction is 964 cm⁻¹.", "By site, the lowest vibration's kinetic energy is 36% O2, 32% O4 and 32% O1.", "For comparison, the crystal was relaxed again and calculated wholly in PBEsol, with a U of 2.8 eV on Cr. Its volume there is 1.7% smaller, and its space group is P1. That gives a mean electronic permittivity of 5.41 and a static one of 28.9, with the lowest vibration at 39 cm⁻¹."], "on_the_method": {"caveats": ["The static permittivity is too unsure to count as a result. A polar vibration, at 23i cm⁻¹, is too near zero to tell whether the crystal would distort, since for such a vibration a real frequency under 32 cm⁻¹ can't be told from an imaginary one."]}}, "run_times": {"this_calculation": ["Our DFT code, r²SCAN single point (13 atoms, 48 k-points, spin-polarised): 78 s on 4 vCPUs (Intel Xeon).", "Our DFT code, r²SCAN single point (13 atoms, 256 k-points, spin-polarised): 58 s on 16 vCPUs (Intel Xeon).", "Our DFT code, r²SCAN relaxation, 2 runs (13 atoms, spin-polarised): 2.5 min (245 k-points, 2 steps) and 4.5 min (120 k-points, 13 steps) on 16 vCPUs (Intel Xeon).", "Our DFT code, r²SCAN+U single point, 4 runs (13 atoms, spin-polarised): from 32 s to 42 s (both of those: 32 k-points, light settings) on 4 vCPUs (Intel Xeon), summing to 2.5 min.", "Our DFT code, r²SCAN+U single point (13 atoms, 256 k-points, spin-polarised): 72 s on 16 vCPUs (Intel Xeon).", "Our DFT code, r²SCAN+U search for the lowest filling of the orbitals, 2 runs (13 atoms, 18 k-points, spin-polarised, light settings): 19 s to 1.7 min each on 4 vCPUs (Intel Xeon).", "Our DFT code, r²SCAN+U relaxation, 2 runs (13 atoms, spin-polarised): 2.2 min (245 k-points, 2 steps) and 7.4 min (120 k-points, 12 steps) on 16 vCPUs (Intel Xeon).", "Our DFT code, r²SCAN+U single point with band energies, 3 runs (13 atoms, 245 k-points, spin-polarised): from 65 s (bands at 15 k-points) to 94 s (bands at 120 k-points) on 16 vCPUs, summing to 3.9 min.", "Our DFT code, r²SCAN+U finite-difference Γ-point phonons with their ground state, 2 runs (13 atoms, spin-polarised): 1.7 h (245 k-points) and 4.6 h (936 k-points) on 16 vCPUs (Intel Xeon).", "Our DFT code, r²SCAN+U single point with Berry-phase polarisation, 79 runs (13 atoms, 245 k-points, spin-polarised): 50 s to 2.7 min each on 16 vCPUs, summing to 2.1 h.", "Our DFT code, HSE06 single point (13 atoms, 48 k-points, spin-polarised): 4.9 min on 16 vCPUs (AMD EPYC).", "Our DFT code, HSE06 DFPT permittivity and Born charges with their ground state (13 atoms, 48 k-points, 4×4×4 k-mesh for the field's response in a reduced basis, 18-point k-mesh for the exact exchange in that response, spin-polarised): 2.2 h on 32 vCPUs (Intel Xeon).", "Our DFT code, PBEsol+U single point, 4 runs (13 atoms, spin-polarised): from 19 s (32 k-points, light settings) to 57 s (48 k-points) on 4 vCPUs (Intel Xeon), summing to 2.2 min.", "Our DFT code, PBEsol+U single point (13 atoms, 256 k-points, spin-polarised): 59 s on 16 vCPUs (Intel Xeon).", "Our DFT code, PBEsol+U search for the lowest filling of the orbitals, 2 runs (13 atoms, 18 k-points, spin-polarised, light settings): 17 s to 3.3 min each on 4 vCPUs (Intel Xeon).", "Our DFT code, PBEsol+U relaxation, unconverged (13 atoms, 120 k-points, spin-polarised, 30 steps): 11 min on 16 vCPUs (Intel Xeon).", "Our DFT code, PBEsol+U relaxation, 2 runs (13 atoms, spin-polarised, 2 steps): 35 s (120 k-points) and 1.9 min (245 k-points) on 16 vCPUs (Intel Xeon).", "Our DFT code, PBEsol+U single point with band energies, 3 runs (13 atoms, 245 k-points, spin-polarised): from 43 s (bands at 75 k-points) to 72 s (bands at 15 k-points) on 16 vCPUs, summing to 2.8 min.", "Our DFT code, PBEsol+U DFPT Γ-point phonons, permittivity and Born charges with their ground state (13 atoms, 245 k-points, 384-point k-mesh for the field's response in a reduced basis, spin-polarised): 96 min on 16 vCPUs (Intel Xeon).", "Together these used 241 vCPU-hours."]}}